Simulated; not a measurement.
{"formula": "Sr2NiRh4Sb3", "space_group": "P-4m2", "property": "relaxed structure and formation energy", "method": {"name": "r²SCAN", "program": "dft", "known_error": "On magnetic metals in our tests, it missed measured formation enthalpies by 0.08 eV per atom and volumes by 2% on average. Its competing phases and elements may have used any of our builds. Put on one zero, their energies agreed within 0.13 meV per atom in nine of ten, but about one magnetic run in fifty ended in another state."}, "notes": ["A learned potential took the relaxation's first steps, and DFT finished it. No distortion of lower symmetry was looked for, except any that an order of spins or orbitals brings, so the crystal may be unstable against one.", "The values with spin–orbit coupling rest on a further run, with no atom moved and the spins started along c. All the others leave it out.", "The hull is built from a list of measured and predicted phases of these elements, in the same method. Most of those were relaxed by a learned potential and then loosely by DFT, which in a few left the potential's cell as it was.", "In our tests the cohesive energies of 22 transition metals missed by 0.4 eV per atom on average, and a compound carries its elements' errors in proportion.", "The states at the Fermi level are averaged over about 0.1 eV.", "A label such as Rh1 counts that element's sites, in the structure's order.", "Our list of phases has no other structure of this formula, so none was compared.", "r²SCAN can give a metal moments that are too large, or that the real one lacks, and can choose the wrong order."], "values": {"formation_energy_eV_per_atom": -0.643, "energy_above_hull_meV_per_atom": 22, "cohesive_energy_eV_per_atom": 4.41, "band_gap_eV": 0.0, "states_at_fermi_level_per_eV_per_atom": 0.6, "unenhanced_sommerfeld_coefficient_mJ_per_K2_per_mol_of_atoms": 1.41, "density_g_per_cm3": 8.07, "volume_Å3_per_atom": 20.79, "magnetic_order": "ferromagnetic", "kind_of_order_is_decided_in_this_method": true, "net_moment_μB_per_formula_unit": 1.12, "formation_energy_with_spin_orbit_eV_per_atom": -0.639, "band_gap_with_spin_orbit_eV": 0.0, "states_at_fermi_level_with_spin_orbit_per_eV_per_atom": 0.6, "dimensions_of_bonding": 3, "is_polar": false, "nearest_neighbours_Å": {"Ni–Rh": 2.56, "Rh–Sb": 2.56, "Sr–Rh": 3.36}, "neighbours": {"Sr": "8 Rh (4 at 3.36 and 4 at 3.55 Å), 6 Sb at 3.39 Å and 2 Ni at 3.39 Å", "Ni": "4 Rh at 2.56 Å, 4 Sb at 3.11 Å and 4 Sr at 3.39 Å [distorted cuboctahedron]", "Rh1 and Rh2": "4 Sb at 2.63 Å, 4 Rh at 3.11 Å and 4 Sr at 3.55 Å", "Rh3": "2 Ni at 2.56 Å, 3 Sb (2 at 2.56 and 1 at 2.61 Å) and 4 Sr at 3.36 Å", "Sb1": "4 Rh at 2.56 Å, 4 Ni at 3.11 Å and 4 Sr at 3.39 Å", "Sb2": "5 Rh (1 at 2.61 and 4 at 2.63 Å) and 4 Sr at 3.39 Å"}, "lowest_mixture_of_other_formulas": [{"formula": "SrRh3Sb2", "space_group": "C2/m", "share_of_atoms": 0.6, "formation_energy_eV_per_atom": -0.67, "structure_is_from": "Alexandria"}, {"formula": "SrRhSb", "space_group": "P2_1/c", "share_of_atoms": 0.3, "formation_energy_eV_per_atom": -0.875, "structure_is_from": "Alexandria"}, {"formula": "Ni", "share_of_atoms": 0.1}], "energy_above_that_mixture_meV_per_atom": 22}, "structure": {"cell": {"a": 4.402, "c": 10.728}, "sites": [["Sr", "2g", 0, 0.5, 0.2404], ["Ni", "1a", 0, 0, 0], ["Rh", "1c", 0.5, 0.5, 0.5], ["Rh", "1d", 0, 0, 0.5], ["Rh", "2g", 0, 0.5, 0.878], ["Sb", "1b", 0.5, 0.5, 0], ["Sb", "2g", 0, 0.5, 0.635]], "relaxed_in": "r²SCAN", "before_relaxation": {"source": "a calculated one from the Alexandria database", "space_group": "P-4m2", "cell": {"a": 4.424, "c": 10.854}, "sites": [["Sr", "2g", 0, 0.5, 0.2398], ["Ni", "1a", 0, 0, 0], ["Rh", "1c", 0.5, 0.5, 0.5], ["Rh", "1d", 0, 0, 0.5], ["Rh", "2g", 0, 0.5, 0.8766], ["Sb", "1b", 0.5, 0.5, 0], ["Sb", "2g", 0, 0.5, 0.6352]]}}, "notes_on_the_results": {"notes": ["The formation energy is relative to fcc Sr (ferromagnetic in r²SCAN, unlike the real metal; the moments lower that metal by about 8 meV per Sr atom), ferromagnetic fcc Ni, fcc Rh and rhombohedral Sb."]}, "run_times": {"relaxation_and_ground_state": ["The learned potential PET-OMat, first guess at the structure, which DFT may not use (10 atoms): 10 s on 4 vCPUs (AMD EPYC).", "r²SCAN single point, 5 runs: from 13 s (10 atoms, 144 k-points, light settings) to 54 s (20 atoms, 72 k-points, spin-polarised, light settings) on 4 vCPUs (AMD EPYC), summing to 2.2 min.", "r²SCAN single point, 6 runs (spin-polarised): from 20 s (10 atoms, 432 k-points) to 60 s (40 atoms, 48 k-points, light settings) on 16 vCPUs (AMD EPYC), summing to 3.5 min.", "r²SCAN relaxation (10 atoms, 196 k-points, spin-polarised, 5 steps): 22 s on 16 vCPUs (AMD EPYC).", "r²SCAN single point, 2 runs (20 atoms, 72 k-points, spin-polarised, light settings): 5.0 to 5.4 min each on 4 vCPUs (AMD EPYC).", "r²SCAN single point with band energies (10 atoms, 512 k-points, bands at 121 k-points, spin-polarised): 38 s on 16 vCPUs (AMD EPYC).", "r²SCAN single point with density of states (10 atoms, 147 k-points, 1,176-point k-mesh for the density of states, spin-polarised): 30 s on 16 vCPUs (AMD EPYC).", "r²SCAN+SOC single point with density of states (10 atoms, 147 k-points, 1,176-point k-mesh for the density of states): 76 s on 16 vCPUs (AMD EPYC).", "Together these used 2.5 vCPU-hours."]}}